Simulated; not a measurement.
{"material": "amorphous Be₀.₉Si₀.₁O₁.₁ on 4H-SiC", "family": "amorphous insulators on GaN and silicon carbide", "design": {"channel": "4H-SiC", "host": "Be", "guest": "Si", "share": 0.1, "nitrogen": 0}, "what": "one periodic stack of amorphous Be₀.₉Si₀.₁O₁.₁ and 4H-SiC(0001), with two interfaces", "formula": "Be59C120H24O83Si126", "method": "Quenched from the melt with the learned potential PET-MAD, and partly relaxed in r²SCAN with the channel's inner planes held. The barriers use this stack's line-up, HSE06 edges for the channel, and dielectric-dependent PBE0 edges for the vibrating glass. The channel is two mirrored halves, whose backs are capped with hydrogen and face each other across a gap.", "check_against_measurements": {"summary": "Barriers for holes were compared with 18 photoemission values from three groups, mostly of simple oxides on GaN. A change of insulator within one group's values was 0.63 eV off, against 1.03 eV for predicting no change, but among the metal oxides alone it was hardly better than predicting no change. Barriers for electrons failed the same check (1.6 eV off, no better than no change), and oxynitrides, the interface's own dipole and the other properties are unchecked.", "properties": {"barrier for holes": {"bar": "missed, with an error in a change of 0.63 eV, where 0.5 was allowed and predicting no change gives 1.03", "least_change_taken_as_resolved": "0.65 eV"}}, "failed": {"barrier for electrons": "an error in a change of 1.63 eV, against a bar of 0.50 and 1.60 for predicting no change"}}, "known_limit": "Against 12 measured cases on GaN and SiC, ten of this method's conduction edges were within about 0.8 eV, as often high as low. MgO's was about 3 eV too low, and that of an oxide of Al and Ti 1.5 eV too high. So a change in the barrier for electrons between insulators was no better than predicting none.", "caveats": ["By our own rule, a cell is partly crystallised if its cations' strongest Bragg peak is over half a perfect crystal's. Glassy ones have 0.15 to 0.4 of it, and some lie between.", "The hybrid's gaps of these glasses can miss those of real films by about 2 eV either way. Silica's is 9.9 eV against a measured 8.9 (Afanas'ev and Stesmans, 2000), and MgO's barriers on GaN are 2.3 eV for holes and 0.1 for electrons, against a measured 1.2 and 2.8 (Supardan and colleagues, 2019)."], "quench_ps": 14.1, "partly_crystallised": false, "strongest_bragg_peak_of_the_cations": 0.179, "barriers_ev": {"electrons": 2.794, "holes": 2.552}, "r2scan_gap_at_one_k_point_ev": 2.507, "largest_force_left_ev_angstrom": 0.091, "structure_from_learned_potential": {"lattice_angstrom": [[9.228, 5.328, 0.0], [-9.228, 5.328, 0.0], [0.0, 0.0, 43.657]], "sites_fractional": [["Si", 1.0, 0.5036, 0.6294], ["Si", 0.1761, 0.8467, 0.6289], ["Si", 0.0108, 0.0082, 0.6291], ["Si", 0.1703, 0.3365, 0.6274], ["Si", 0.3334, 0.6628, 0.6297], ["Si", 0.3439, 0.1743, 0.626], ["Si", 0.496, 0.4989, 0.6256], ["Si", 0.6626, 0.8308, 0.6261], ["Si", 0.5027, 0.0055, 0.6265], ["Si", 0.6693, 0.344, 0.6269], ["Si", 0.8357, 0.6807, 0.627], ["Si", 0.8295, 0.163, 0.6294], ["C", 0.1687, 0.6718, 0.6162], ["C", 0.3383, 0.0052, 0.612], ["C", 0.1726, 0.1713, 0.6133], ["C", 0.3324, 0.5011, 0.6118], ["C", 0.4985, 0.8354, 0.6139], ["C", 0.5047, 0.3388, 0.6112], ["C", 0.6653, 0.667, 0.6122], ["C", 0.837, 0.0003, 0.6148], ["C", 0.6702, 0.1736, 0.6138], ["C", 0.8374, 0.5098, 0.614], ["C", 0.0068, 0.8411, 0.6141], ["C", 0.9988, 0.3338, 0.6155], ["Si", 0.167, 0.6676, 0.5712], ["Si", 0.3339, 0.0004, 0.5695], ["Si", 0.1675, 0.1673, 0.57], ["Si", 0.3329, 0.5001, 0.5695], ["Si", 0.499, 0.8331, 0.5702], ["Si", 0.5007, 0.334, 0.569], ["Si", 0.6663, 0.6663, 0.5694], ["Si", 0.8345, 0.0003, 0.5706], ["Si", 0.6674, 0.1681, 0.5702], ["Si", 0.8341, 0.502, 0.5702], ["Si", 0.0015, 0.8349, 0.5703], ["Si", 0.9995, 0.3334, 0.5709], ["C", 0.1667, 0.5, 0.5557], ["C", 0.3333, 0.8333, 0.5557], ["C", 0.1667, 1.0, 0.5557], ["C", 0.3333, 0.3333, 0.5557], ["C", 0.5, 0.6667, 0.5557], ["C", 0.5, 0.1667, 0.5557], ["C", 0.6667, 0.5, 0.5557], ["C", 0.8333, 0.8333, 0.5557], ["C", 0.6667, 1.0, 0.5557], ["C", 0.8333, 0.3333, 0.5557], ["C", 0.0, 0.6667, 0.5557], ["C", 0.0, 0.1667, 0.5557], ["Si", 0.1667, 0.5, 0.5124], ["Si", 0.3333, 0.8333, 0.5124], ["Si", 0.1667, 1.0, 0.5124], ["Si", 0.3333, 0.3333, 0.5124], ["Si", 0.5, 0.6667, 0.5124], ["Si", 0.5, 0.1667, 0.5124], ["Si", 0.6667, 0.5, 0.5124], ["Si", 0.8333, 0.8333, 0.5124], ["Si", 0.6667, 1.0, 0.5124], ["Si", 0.8333, 0.3333, 0.5124], ["Si", 0.0, 0.6667, 0.5124], ["Si", 0.0, 0.1667, 0.5124], ["C", 0.1667, 0.6667, 0.4979], ["C", 0.3333, 0.0, 0.4979], ["C", 0.1667, 0.1667, 0.4979], ["C", 0.3333, 0.5, 0.4979], ["C", 0.5, 0.8333, 0.4979], ["C", 0.5, 0.3333, 0.4979], ["C", 0.6667, 0.6667, 0.4979], ["C", 0.8333, 0.0, 0.4979], ["C", 0.6667, 0.1667, 0.4979], ["C", 0.8333, 0.5, 0.4979], ["C", 0.0, 0.8333, 0.4979], ["C", 0.0, 0.3333, 0.4979], ["Si", 0.1667, 0.6667, 0.4547], ["Si", 0.3333, 0.0, 0.4547], ["Si", 0.1667, 0.1667, 0.4547], ["Si", 0.3333, 0.5, 0.4547], ["Si", 0.5, 0.8333, 0.4547], ["Si", 0.5, 0.3333, 0.4547], ["Si", 0.6667, 0.6667, 0.4547], ["Si", 0.8333, 0.0, 0.4547], ["Si", 0.6667, 0.1667, 0.4547], ["Si", 0.8333, 0.5, 0.4547], ["Si", 0.0, 0.8333, 0.4547], ["Si", 0.0, 0.3333, 0.4547], ["C", 1.0, 0.5, 0.4404], ["C", 0.1667, 0.8333, 0.4404], ["C", 0.0, 0.0, 0.4404], ["C", 0.1667, 0.3333, 0.4404], ["C", 0.3333, 0.6667, 0.4404], ["C", 0.3333, 0.1667, 0.4404], ["C", 0.5, 0.5, 0.4404], ["C", 0.6667, 0.8333, 0.4404], ["C", 0.5, 1.0, 0.4404], ["C", 0.6667, 0.3333, 0.4404], ["C", 0.8333, 0.6667, 0.4404], ["C", 0.8333, 0.1667, 0.4404], ["Si", 1.0, 0.5, 0.397], ["Si", 0.1667, 0.8333, 0.397], ["Si", 0.0, 0.0, 0.397], ["Si", 0.1667, 0.3333, 0.397], ["Si", 0.3333, 0.6667, 0.397], ["Si", 0.3333, 0.1667, 0.397], ["Si", 0.5, 0.5, 0.397], ["Si", 0.6667, 0.8333, 0.397], ["Si", 0.5, 1.0, 0.397], ["Si", 0.6667, 0.3333, 0.397], ["Si", 0.8333, 0.6667, 0.397], ["Si", 0.8333, 0.1667, 0.397], ["C", 0.1667, 0.6667, 0.3826], ["C", 0.3333, 0.0, 0.3826], ["C", 0.1667, 0.1667, 0.3826], ["C", 0.3333, 0.5, 0.3826], ["C", 0.5, 0.8333, 0.3826], ["C", 0.5, 0.3333, 0.3826], ["C", 0.6667, 0.6667, 0.3826], ["C", 0.8333, 0.0, 0.3826], ["C", 0.6667, 0.1667, 0.3826], ["C", 0.8333, 0.5, 0.3826], ["C", 0.0, 0.8333, 0.3826], ["C", 0.0, 0.3333, 0.3826], ["H", 0.1667, 0.6667, 0.3581], ["H", 0.3333, 0.0, 0.3581], ["H", 0.1667, 0.1667, 0.3581], ["H", 0.3333, 0.5, 0.3581], ["H", 0.5, 0.8333, 0.3581], ["H", 0.5, 0.3333, 0.3581], ["H", 0.6667, 0.6667, 0.3581], ["H", 0.8333, 0.0, 0.3581], ["H", 0.6667, 0.1667, 0.3581], ["H", 0.8333, 0.5, 0.3581], ["H", 0.0, 0.8333, 0.3581], ["H", 0.0, 0.3333, 0.3581], ["Si", 0.9989, 0.4953, 0.9998], ["Si", 0.1616, 0.8256, 0.0001], ["Si", 0.0088, 0.0012, 0.9992], ["Si", 0.1614, 0.3251, 0.9979], ["Si", 0.3256, 0.6652, 1.0], ["Si", 0.3351, 0.1723, 0.0003], ["Si", 0.5023, 0.4985, 1.0], ["Si", 0.6546, 0.8246, 0.9997], ["Si", 0.499, 0.9965, 0.0015], ["Si", 0.6596, 0.3256, 0.9996], ["Si", 0.8353, 0.6718, 0.998], ["Si", 0.8283, 0.1666, 0.9996], ["C", 0.1612, 0.6614, 0.0154], ["C", 0.3304, 0.9984, 0.0127], ["C", 0.1672, 0.1667, 0.0154], ["C", 0.3311, 0.4977, 0.0119], ["C", 0.4939, 0.829, 0.0157], ["C", 0.5012, 0.3341, 0.0155], ["C", 0.6674, 0.6663, 0.0141], ["C", 0.8311, 0.9966, 0.0107], ["C", 0.6638, 0.1642, 0.0155], ["C", 0.8303, 0.4983, 0.0115], ["C", 0.9992, 0.832, 0.0147], ["C", 0.9976, 0.3295, 0.014], ["Si", 0.1657, 0.6656, 0.0581], ["Si", 0.3324, 0.9997, 0.0572], ["Si", 0.1667, 0.1668, 0.0578], ["Si", 0.3327, 0.4993, 0.0567], ["Si", 0.4989, 0.8323, 0.0582], ["Si", 0.5003, 0.3336, 0.0581], ["Si", 0.6672, 0.6668, 0.0575], ["Si", 0.8331, 0.9994, 0.0565], ["Si", 0.6663, 0.1666, 0.0581], ["Si", 0.8327, 0.5, 0.0567], ["Si", 0.9998, 0.8331, 0.0576], ["Si", 0.9999, 0.3327, 0.0574], ["C", 0.1667, 0.5, 0.072], ["C", 0.3333, 0.8333, 0.072], ["C", 0.1667, 1.0, 0.072], ["C", 0.3333, 0.3333, 0.072], ["C", 0.5, 0.6667, 0.072], ["C", 0.5, 0.1667, 0.072], ["C", 0.6667, 0.5, 0.072], ["C", 0.8333, 0.8333, 0.072], ["C", 0.6667, 1.0, 0.072], ["C", 0.8333, 0.3333, 0.072], ["C", 0.0, 0.6667, 0.072], ["C", 0.0, 0.1667, 0.072], ["Si", 0.1667, 0.5, 0.1153], ["Si", 0.3333, 0.8333, 0.1153], ["Si", 0.1667, 1.0, 0.1153], ["Si", 0.3333, 0.3333, 0.1153], ["Si", 0.5, 0.6667, 0.1153], ["Si", 0.5, 0.1667, 0.1153], ["Si", 0.6667, 0.5, 0.1153], ["Si", 0.8333, 0.8333, 0.1153], ["Si", 0.6667, 1.0, 0.1153], ["Si", 0.8333, 0.3333, 0.1153], ["Si", 0.0, 0.6667, 0.1153], ["Si", 0.0, 0.1667, 0.1153], ["C", 0.1667, 0.6667, 0.1298], ["C", 0.3333, 0.0, 0.1298], ["C", 0.1667, 0.1667, 0.1298], ["C", 0.3333, 0.5, 0.1298], ["C", 0.5, 0.8333, 0.1298], ["C", 0.5, 0.3333, 0.1298], ["C", 0.6667, 0.6667, 0.1298], ["C", 0.8333, 0.0, 0.1298], ["C", 0.6667, 0.1667, 0.1298], ["C", 0.8333, 0.5, 0.1298], ["C", 0.0, 0.8333, 0.1298], ["C", 0.0, 0.3333, 0.1298], ["Si", 0.1667, 0.6667, 0.173], ["Si", 0.3333, 0.0, 0.173], ["Si", 0.1667, 0.1667, 0.173], ["Si", 0.3333, 0.5, 0.173], ["Si", 0.5, 0.8333, 0.173], ["Si", 0.5, 0.3333, 0.173], ["Si", 0.6667, 0.6667, 0.173], ["Si", 0.8333, 0.0, 0.173], ["Si", 0.6667, 0.1667, 0.173], ["Si", 0.8333, 0.5, 0.173], ["Si", 0.0, 0.8333, 0.173], ["Si", 0.0, 0.3333, 0.173], ["C", 1.0, 0.5, 0.1873], ["C", 0.1667, 0.8333, 0.1873], ["C", 0.0, 0.0, 0.1873], ["C", 0.1667, 0.3333, 0.1873], ["C", 0.3333, 0.6667, 0.1873], ["C", 0.3333, 0.1667, 0.1873], ["C", 0.5, 0.5, 0.1873], ["C", 0.6667, 0.8333, 0.1873], ["C", 0.5, 1.0, 0.1873], ["C", 0.6667, 0.3333, 0.1873], ["C", 0.8333, 0.6667, 0.1873], ["C", 0.8333, 0.1667, 0.1873], ["Si", 1.0, 0.5, 0.2307], ["Si", 0.1667, 0.8333, 0.2307], ["Si", 0.0, 0.0, 0.2307], ["Si", 0.1667, 0.3333, 0.2307], ["Si", 0.3333, 0.6667, 0.2307], ["Si", 0.3333, 0.1667, 0.2307], ["Si", 0.5, 0.5, 0.2307], ["Si", 0.6667, 0.8333, 0.2307], ["Si", 0.5, 1.0, 0.2307], ["Si", 0.6667, 0.3333, 0.2307], ["Si", 0.8333, 0.6667, 0.2307], ["Si", 0.8333, 0.1667, 0.2307], ["C", 0.1667, 0.6667, 0.2451], ["C", 0.3333, 0.0, 0.2451], ["C", 0.1667, 0.1667, 0.2451], ["C", 0.3333, 0.5, 0.2451], ["C", 0.5, 0.8333, 0.2451], ["C", 0.5, 0.3333, 0.2451], ["C", 0.6667, 0.6667, 0.2451], ["C", 0.8333, 0.0, 0.2451], ["C", 0.6667, 0.1667, 0.2451], ["C", 0.8333, 0.5, 0.2451], ["C", 0.0, 0.8333, 0.2451], ["C", 0.0, 0.3333, 0.2451], ["H", 0.1667, 0.6667, 0.2696], ["H", 0.3333, 0.0, 0.2696], ["H", 0.1667, 0.1667, 0.2696], ["H", 0.3333, 0.5, 0.2696], ["H", 0.5, 0.8333, 0.2696], ["H", 0.5, 0.3333, 0.2696], ["H", 0.6667, 0.6667, 0.2696], ["H", 0.8333, 0.0, 0.2696], ["H", 0.6667, 0.1667, 0.2696], ["H", 0.8333, 0.5, 0.2696], ["H", 0.0, 0.8333, 0.2696], ["H", 0.0, 0.3333, 0.2696], ["Be", 0.8216, 0.4868, 0.6794], ["O", 0.8294, 0.5617, 0.9061], ["O", 0.0272, 0.4232, 0.8643], ["Be", 0.6352, 0.9371, 0.7885], ["O", 0.0037, 0.479, 0.8025], ["O", 0.5306, 0.5607, 0.7627], ["O", 0.3497, 0.4791, 0.7157], ["Be", 0.8419, 0.6899, 0.781], ["O", 0.2949, 0.0199, 0.7704], ["O", 0.7281, 0.7096, 0.807], ["Be", 0.0498, 0.1319, 0.8155], ["O", 0.7958, 0.1309, 0.6665], ["O", 0.0888, 0.6234, 0.9097], ["O", 0.7409, 0.2319, 0.815], ["Be", 0.7951, 0.8648, 0.8277], ["Be", 0.6364, 0.5502, 0.8269], ["Be", 0.0107, 0.5302, 0.7042], ["O", 0.7559, 0.8722, 0.8667], ["Be", 0.0681, 0.4245, 0.83], ["Be", 0.4994, 0.225, 0.73], ["Be", 0.6618, 0.4514, 0.8864], ["O", 0.2024, 0.1836, 0.7118], ["O", 0.0549, 0.0059, 0.9627], ["Si", 0.7373, 0.7664, 0.6865], ["Be", 0.952, 0.2754, 0.8813], ["Be", 0.1889, 0.1765, 0.9483], ["O", 0.4727, 0.4725, 0.6628], ["Be", 0.0268, 0.8798, 0.752], ["Be", 0.8078, 0.6151, 0.7326], ["Be", 0.2944, 0.6116, 0.7987], ["O", 0.4678, 0.7307, 0.7968], ["Be", 0.1094, 0.1929, 0.6858], ["O", 0.2401, 0.735, 0.7897], ["Si", 0.6323, 0.2783, 0.8314], ["O", 0.0507, 0.8646, 0.9131], ["O", 0.5033, 0.0208, 0.6645], ["O", 0.4958, 0.3559, 0.7146], ["O", 0.629, 0.2931, 0.9621], ["Be", 0.8971, 0.3141, 0.7946], ["Be", 0.6031, 0.715, 0.7827], ["O", 0.5195, 0.9907, 0.9642], ["O", 0.966, 0.9605, 0.8264], ["Be", 0.1929, 0.8677, 0.7918], ["O", 0.6658, 0.6336, 0.71], ["O", 0.3815, 0.1867, 0.6629], ["O", 0.8588, 0.267, 0.7598], ["O", 0.3335, 0.9812, 0.8996], ["Be", 0.9254, 0.4956, 0.9109], ["O", 0.5265, 0.3671, 0.9113], ["Si", 0.0704, 0.9093, 0.8446], ["Be", 0.6384, 0.1457, 0.9485], ["O", 0.4647, 0.1586, 0.8206], ["O", 0.2031, 0.8969, 0.6658], ["Be", 0.6606, 0.6919, 0.8785], ["Be", 0.5911, 0.6538, 0.9451], ["O", 0.3275, 0.6265, 0.6656], ["Be", 0.4072, 0.8294, 0.7889], ["O", 0.9706, 0.4956, 0.6669], ["O", 0.0055, 0.1604, 0.885], ["Si", 0.4716, 0.9673, 0.8978], ["O", 0.0253, 0.7572, 0.7827], ["O", 0.7745, 0.5374, 0.7635], ["O", 0.1189, 0.8979, 0.7214], ["Be", 0.5095, 0.3369, 0.9468], ["O", 0.2335, 0.1751, 0.9133], ["O", 0.8538, 0.7053, 0.9604], ["O", 0.6702, 0.6822, 0.9151], ["O", 0.2908, 0.5784, 0.8841], ["O", 0.59, 0.2383, 0.7597], ["Be", 0.4278, 0.7306, 0.8853], ["O", 0.9939, 0.7536, 0.8594], ["Be", 0.2383, 0.4978, 0.7366], ["Be", 0.1371, 0.5465, 0.8849], ["Be", 0.9739, 0.3124, 0.735], ["O", 0.5195, 0.9841, 0.7815], ["O", 0.6597, 0.4208, 0.8121], ["Be", 0.2734, 0.9909, 0.7346], ["O", 0.6923, 0.1032, 0.7166], ["O", 0.3476, 0.2096, 0.9636], ["O", 0.1767, 0.0555, 0.8654], ["Be", 0.2031, 0.0062, 0.9015], ["Be", 0.376, 0.3116, 0.8994], ["O", 0.0886, 0.473, 0.725], ["Be", 0.789, 0.6532, 0.9269], ["Be", 0.2216, 0.1334, 0.7778], ["O", 0.9808, 0.1873, 0.7159], ["O", 0.8818, 0.3317, 0.9116], ["O", 0.8117, 0.1897, 0.9624], ["O", 0.4623, 0.8248, 0.9156], ["Be", 0.3754, 0.0446, 0.6793], ["O", 0.8078, 0.9159, 0.7072], ["O", 0.5284, 0.5013, 0.9623], ["O", 0.3132, 0.6896, 0.9626], ["O", 0.6132, 0.1126, 0.9123], ["Be", 0.5028, 0.3491, 0.6779], ["Be", 0.333, 0.4907, 0.6787], ["Be", 0.3333, 0.3152, 0.7253], ["O", 0.7113, 0.9623, 0.8206], ["O", 0.1363, 0.7938, 0.9629], ["Be", 0.0332, 0.855, 0.9479], ["Be", 0.2951, 0.1084, 0.8301], ["Be", 0.0645, 0.6327, 0.791], ["O", 0.8359, 0.7169, 0.6646], ["O", 0.8621, 0.7768, 0.7478], ["Be", 0.6129, 0.8737, 0.8509], ["O", 0.0406, 0.026, 0.6672], ["Si", 0.3559, 0.5128, 0.854], ["Be", 0.1496, 0.6596, 0.9464], ["Be", 0.6457, 0.0876, 0.6835], ["O", 0.4965, 0.9073, 0.8647], ["O", 0.5103, 0.6774, 0.861], ["O", 0.3347, 0.2942, 0.7628], ["O", 0.9716, 0.2269, 0.8164], ["Be", 0.7863, 0.8637, 0.7421], ["Be", 0.8021, 0.1375, 0.8308], ["Be", 0.4668, 0.0963, 0.7846], ["O", 0.2418, 0.5166, 0.8286], ["O", 0.881, 0.5547, 0.7101], ["O", 0.6846, 0.8672, 0.7642], ["O", 0.7917, 0.1445, 0.8677], ["Be", 0.8527, 0.0371, 0.8769], ["O", 0.1416, 0.292, 0.9612], ["O", 0.6688, 0.3735, 0.665], ["O", 0.1808, 0.3346, 0.6651], ["O", 0.2075, 0.9344, 0.8235], ["O", 0.4456, 0.4771, 0.8184], ["O", 0.6586, 0.5587, 0.8621], ["O", 0.2644, 0.4901, 0.7719], ["O", 0.6672, 0.3099, 0.8678], ["Be", 0.5226, 0.5283, 0.7267], ["O", 0.4053, 0.0761, 0.7143], ["Be", 0.9284, 0.3283, 0.9456], ["Be", 0.0721, 0.1278, 0.7336], ["Be", 0.0024, 0.7249, 0.8938], ["Be", 0.7274, 0.2239, 0.8891], ["Be", 0.6765, 0.3969, 0.7772], ["Be", 0.158, 0.1837, 0.8825], ["Be", 0.4727, 0.8244, 0.9508], ["Be", 0.7022, 0.1811, 0.7475], ["O", 0.0128, 0.4899, 0.9615], ["Si", 0.3879, 0.4448, 0.7827], ["O", 0.062, 0.0444, 0.7621], ["O", 0.6426, 0.8032, 0.6631], ["O", 0.2127, 0.1764, 0.8118], ["O", 0.6005, 0.7867, 0.9633], ["Be", 0.8226, 0.0788, 0.704], ["O", 0.3138, 0.3559, 0.8709], ["Be", 0.1073, 0.9349, 0.6876]]}, "structure_after_r2scan": {"lattice_angstrom": [[9.228, 5.328, 0.0], [-9.228, 5.328, 0.0], [0.0, 0.0, 43.657]], "sites_fractional": [["Si", 0.0, 0.5018, 0.6294], ["Si", 0.1757, 0.8448, 0.6289], ["Si", 0.0098, 0.0063, 0.6291], ["Si", 0.1697, 0.3347, 0.6277], ["Si", 0.3332, 0.6611, 0.6301], ["Si", 0.3434, 0.1725, 0.6262], ["Si", 0.496, 0.4974, 0.6259], ["Si", 0.6631, 0.8298, 0.6264], ["Si", 0.5024, 0.0036, 0.6266], ["Si", 0.669, 0.3419, 0.6269], ["Si", 0.8356, 0.6787, 0.6271], ["Si", 0.8292, 0.1612, 0.6293], ["C", 0.1687, 0.6704, 0.6162], ["C", 0.3381, 0.0038, 0.6121], ["C", 0.1722, 0.1699, 0.6134], ["C", 0.3323, 0.4998, 0.612], ["C", 0.4986, 0.8339, 0.6141], ["C", 0.5044, 0.3374, 0.6114], ["C", 0.6652, 0.6657, 0.6124], ["C", 0.8364, 0.999, 0.6147], ["C", 0.6698, 0.1721, 0.6139], ["C", 0.8372, 0.5082, 0.6141], ["C", 0.0062, 0.8393, 0.614], ["C", 0.9986, 0.3324, 0.6155], ["Si", 0.1671, 0.6674, 0.5713], ["Si", 0.3339, 0.0003, 0.5696], ["Si", 0.1676, 0.1671, 0.5701], ["Si", 0.3329, 0.4998, 0.5697], ["Si", 0.4989, 0.8328, 0.5704], ["Si", 0.5006, 0.3339, 0.5691], ["Si", 0.6661, 0.6659, 0.5696], ["Si", 0.8345, 1.0, 0.5706], ["Si", 0.6673, 0.1679, 0.5702], ["Si", 0.834, 0.5018, 0.5703], ["Si", 0.0014, 0.8346, 0.5703], ["Si", 0.9995, 0.3329, 0.5709], ["C", 0.1667, 0.5, 0.5557], ["C", 0.3333, 0.8333, 0.5557], ["C", 0.1667, 1.0, 0.5557], ["C", 0.3333, 0.3333, 0.5557], ["C", 0.5, 0.6667, 0.5557], ["C", 0.5, 0.1667, 0.5557], ["C", 0.6667, 0.5, 0.5557], ["C", 0.8333, 0.8333, 0.5557], ["C", 0.6667, 1.0, 0.5557], ["C", 0.8333, 0.3333, 0.5557], ["C", 0.0, 0.6667, 0.5557], ["C", 0.0, 0.1667, 0.5557], ["Si", 0.1667, 0.5, 0.5124], ["Si", 0.3333, 0.8333, 0.5124], ["Si", 0.1667, 1.0, 0.5124], ["Si", 0.3333, 0.3333, 0.5124], ["Si", 0.5, 0.6667, 0.5124], ["Si", 0.5, 0.1667, 0.5124], ["Si", 0.6667, 0.5, 0.5124], ["Si", 0.8333, 0.8333, 0.5124], ["Si", 0.6667, 1.0, 0.5124], ["Si", 0.8333, 0.3333, 0.5124], ["Si", 0.0, 0.6667, 0.5124], ["Si", 0.0, 0.1667, 0.5124], ["C", 0.1667, 0.6667, 0.4979], ["C", 0.3333, 0.0, 0.4979], ["C", 0.1667, 0.1667, 0.4979], ["C", 0.3333, 0.5, 0.4979], ["C", 0.5, 0.8333, 0.4979], ["C", 0.5, 0.3333, 0.4979], ["C", 0.6667, 0.6667, 0.4979], ["C", 0.8333, 0.0, 0.4979], ["C", 0.6667, 0.1667, 0.4979], ["C", 0.8333, 0.5, 0.4979], ["C", 0.0, 0.8333, 0.4979], ["C", 0.0, 0.3333, 0.4979], ["Si", 0.1667, 0.6667, 0.4547], ["Si", 0.3333, 0.0, 0.4547], ["Si", 0.1667, 0.1667, 0.4547], ["Si", 0.3333, 0.5, 0.4547], ["Si", 0.5, 0.8333, 0.4547], ["Si", 0.5, 0.3333, 0.4547], ["Si", 0.6667, 0.6667, 0.4547], ["Si", 0.8333, 0.0, 0.4547], ["Si", 0.6667, 0.1667, 0.4547], ["Si", 0.8333, 0.5, 0.4547], ["Si", 0.0, 0.8333, 0.4547], ["Si", 0.0, 0.3333, 0.4547], ["C", 1.0, 0.5, 0.4404], ["C", 0.1667, 0.8333, 0.4404], ["C", 0.0, 0.0, 0.4404], ["C", 0.1667, 0.3333, 0.4404], ["C", 0.3333, 0.6667, 0.4404], ["C", 0.3333, 0.1667, 0.4404], ["C", 0.5, 0.5, 0.4404], ["C", 0.6667, 0.8333, 0.4404], ["C", 0.5, 1.0, 0.4404], ["C", 0.6667, 0.3333, 0.4404], ["C", 0.8333, 0.6667, 0.4404], ["C", 0.8333, 0.1667, 0.4404], ["Si", 1.0, 0.5, 0.397], ["Si", 0.1667, 0.8333, 0.397], ["Si", 0.0, 0.0, 0.397], ["Si", 0.1667, 0.3333, 0.397], ["Si", 0.3333, 0.6667, 0.397], ["Si", 0.3333, 0.1667, 0.397], ["Si", 0.5, 0.5, 0.397], ["Si", 0.6667, 0.8333, 0.397], ["Si", 0.5, 1.0, 0.397], ["Si", 0.6667, 0.3333, 0.397], ["Si", 0.8333, 0.6667, 0.397], ["Si", 0.8333, 0.1667, 0.397], ["C", 0.1667, 0.6667, 0.3826], ["C", 0.3333, 0.0, 0.3826], ["C", 0.1667, 0.1667, 0.3826], ["C", 0.3333, 0.5, 0.3826], ["C", 0.5, 0.8333, 0.3826], ["C", 0.5, 0.3333, 0.3826], ["C", 0.6667, 0.6667, 0.3826], ["C", 0.8333, 0.0, 0.3826], ["C", 0.6667, 0.1667, 0.3826], ["C", 0.8333, 0.5, 0.3826], ["C", 0.0, 0.8333, 0.3826], ["C", 0.0, 0.3333, 0.3826], ["H", 0.1667, 0.6667, 0.3581], ["H", 0.3333, 0.0, 0.3581], ["H", 0.1667, 0.1667, 0.3581], ["H", 0.3333, 0.5, 0.3581], ["H", 0.5, 0.8333, 0.3581], ["H", 0.5, 0.3333, 0.3581], ["H", 0.6667, 0.6667, 0.3581], ["H", 0.8333, 0.0, 0.3581], ["H", 0.6667, 0.1667, 0.3581], ["H", 0.8333, 0.5, 0.3581], ["H", 0.0, 0.8333, 0.3581], ["H", 0.0, 0.3333, 0.3581], ["Si", 0.9985, 0.495, 0.9997], ["Si", 0.1617, 0.8252, 0.0005], ["Si", 0.0062, 0.999, 0.9993], ["Si", 0.1556, 0.3237, 0.998], ["Si", 0.3258, 0.6647, 0.0003], ["Si", 0.333, 0.1719, 0.0004], ["Si", 0.5018, 0.4973, 0.9999], ["Si", 0.6548, 0.8236, 0.9999], ["Si", 0.4991, 0.9959, 0.0014], ["Si", 0.6583, 0.3238, 0.9996], ["Si", 0.8349, 0.67, 0.9983], ["Si", 0.827, 0.165, 0.0002], ["C", 0.1612, 0.6609, 0.0156], ["C", 0.3304, 0.9985, 0.0126], ["C", 0.1646, 0.1662, 0.0151], ["C", 0.3291, 0.4955, 0.0114], ["C", 0.494, 0.8284, 0.0158], ["C", 0.4999, 0.3328, 0.0155], ["C", 0.6668, 0.665, 0.0142], ["C", 0.8304, 0.9953, 0.011], ["C", 0.6629, 0.163, 0.0158], ["C", 0.8296, 0.497, 0.0114], ["C", 0.9988, 0.8311, 0.0148], ["C", 0.9957, 0.3292, 0.0146], ["Si", 0.1655, 0.6654, 0.0581], ["Si", 0.3326, 0.9998, 0.057], ["Si", 0.1663, 0.1669, 0.0577], ["Si", 0.3322, 0.4987, 0.0565], ["Si", 0.4988, 0.8322, 0.0582], ["Si", 0.5002, 0.3334, 0.058], ["Si", 0.6672, 0.6665, 0.0574], ["Si", 0.8329, 0.999, 0.0565], ["Si", 0.6661, 0.1663, 0.0581], ["Si", 0.8325, 0.4995, 0.0565], ["Si", 0.9996, 0.8329, 0.0576], ["Si", 0.9995, 0.3327, 0.0575], ["C", 0.1667, 0.5, 0.072], ["C", 0.3333, 0.8333, 0.072], ["C", 0.1667, 1.0, 0.072], ["C", 0.3333, 0.3333, 0.072], ["C", 0.5, 0.6667, 0.072], ["C", 0.5, 0.1667, 0.072], ["C", 0.6667, 0.5, 0.072], ["C", 0.8333, 0.8333, 0.072], ["C", 0.6667, 1.0, 0.072], ["C", 0.8333, 0.3333, 0.072], ["C", 0.0, 0.6667, 0.072], ["C", 0.0, 0.1667, 0.072], ["Si", 0.1667, 0.5, 0.1153], ["Si", 0.3333, 0.8333, 0.1153], ["Si", 0.1667, 1.0, 0.1153], ["Si", 0.3333, 0.3333, 0.1153], ["Si", 0.5, 0.6667, 0.1153], ["Si", 0.5, 0.1667, 0.1153], ["Si", 0.6667, 0.5, 0.1153], ["Si", 0.8333, 0.8333, 0.1153], ["Si", 0.6667, 1.0, 0.1153], ["Si", 0.8333, 0.3333, 0.1153], ["Si", 0.0, 0.6667, 0.1153], ["Si", 0.0, 0.1667, 0.1153], ["C", 0.1667, 0.6667, 0.1298], ["C", 0.3333, 0.0, 0.1298], ["C", 0.1667, 0.1667, 0.1298], ["C", 0.3333, 0.5, 0.1298], ["C", 0.5, 0.8333, 0.1298], ["C", 0.5, 0.3333, 0.1298], ["C", 0.6667, 0.6667, 0.1298], ["C", 0.8333, 0.0, 0.1298], ["C", 0.6667, 0.1667, 0.1298], ["C", 0.8333, 0.5, 0.1298], ["C", 0.0, 0.8333, 0.1298], ["C", 0.0, 0.3333, 0.1298], ["Si", 0.1667, 0.6667, 0.173], ["Si", 0.3333, 0.0, 0.173], ["Si", 0.1667, 0.1667, 0.173], ["Si", 0.3333, 0.5, 0.173], ["Si", 0.5, 0.8333, 0.173], ["Si", 0.5, 0.3333, 0.173], ["Si", 0.6667, 0.6667, 0.173], ["Si", 0.8333, 0.0, 0.173], ["Si", 0.6667, 0.1667, 0.173], ["Si", 0.8333, 0.5, 0.173], ["Si", 0.0, 0.8333, 0.173], ["Si", 0.0, 0.3333, 0.173], ["C", 1.0, 0.5, 0.1873], ["C", 0.1667, 0.8333, 0.1873], ["C", 0.0, 0.0, 0.1873], ["C", 0.1667, 0.3333, 0.1873], ["C", 0.3333, 0.6667, 0.1873], ["C", 0.3333, 0.1667, 0.1873], ["C", 0.5, 0.5, 0.1873], ["C", 0.6667, 0.8333, 0.1873], ["C", 0.5, 1.0, 0.1873], ["C", 0.6667, 0.3333, 0.1873], ["C", 0.8333, 0.6667, 0.1873], ["C", 0.8333, 0.1667, 0.1873], ["Si", 1.0, 0.5, 0.2307], ["Si", 0.1667, 0.8333, 0.2307], ["Si", 0.0, 0.0, 0.2307], ["Si", 0.1667, 0.3333, 0.2307], ["Si", 0.3333, 0.6667, 0.2307], ["Si", 0.3333, 0.1667, 0.2307], ["Si", 0.5, 0.5, 0.2307], ["Si", 0.6667, 0.8333, 0.2307], ["Si", 0.5, 1.0, 0.2307], ["Si", 0.6667, 0.3333, 0.2307], ["Si", 0.8333, 0.6667, 0.2307], ["Si", 0.8333, 0.1667, 0.2307], ["C", 0.1667, 0.6667, 0.2451], ["C", 0.3333, 0.0, 0.2451], ["C", 0.1667, 0.1667, 0.2451], ["C", 0.3333, 0.5, 0.2451], ["C", 0.5, 0.8333, 0.2451], ["C", 0.5, 0.3333, 0.2451], ["C", 0.6667, 0.6667, 0.2451], ["C", 0.8333, 0.0, 0.2451], ["C", 0.6667, 0.1667, 0.2451], ["C", 0.8333, 0.5, 0.2451], ["C", 0.0, 0.8333, 0.2451], ["C", 0.0, 0.3333, 0.2451], ["H", 0.1667, 0.6667, 0.2696], ["H", 0.3333, 0.0, 0.2696], ["H", 0.1667, 0.1667, 0.2696], ["H", 0.3333, 0.5, 0.2696], ["H", 0.5, 0.8333, 0.2696], ["H", 0.5, 0.3333, 0.2696], ["H", 0.6667, 0.6667, 0.2696], ["H", 0.8333, 0.0, 0.2696], ["H", 0.6667, 0.1667, 0.2696], ["H", 0.8333, 0.5, 0.2696], ["H", 0.0, 0.8333, 0.2696], ["H", 0.0, 0.3333, 0.2696], ["Be", 0.8214, 0.4803, 0.6795], ["O", 0.8109, 0.5249, 0.9107], ["O", 0.0288, 0.4166, 0.8637], ["Be", 0.6324, 0.9231, 0.7891], ["O", 0.0033, 0.4707, 0.8021], ["O", 0.5316, 0.5518, 0.763], ["O", 0.3492, 0.473, 0.7159], ["Be", 0.8424, 0.6815, 0.7816], ["O", 0.2939, 0.0109, 0.7701], ["O", 0.7295, 0.6995, 0.8075], ["Be", 0.0495, 0.1205, 0.815], ["O", 0.7957, 0.1283, 0.6664], ["O", 0.0879, 0.6219, 0.9098], ["O", 0.7419, 0.223, 0.815], ["Be", 0.797, 0.855, 0.8281], ["Be", 0.6398, 0.5409, 0.828], ["Be", 0.0111, 0.5231, 0.7039], ["O", 0.759, 0.8638, 0.8671], ["Be", 0.071, 0.4241, 0.8297], ["Be", 0.4992, 0.2191, 0.7302], ["Be", 0.6625, 0.4397, 0.8881], ["O", 0.2013, 0.1782, 0.7117], ["O", 0.0524, 0.0042, 0.9627], ["Si", 0.7372, 0.762, 0.6864], ["Be", 0.9583, 0.2704, 0.8816], ["Be", 0.1806, 0.1696, 0.9479], ["O", 0.4718, 0.4693, 0.6631], ["Be", 0.0259, 0.8737, 0.7519], ["Be", 0.8112, 0.6063, 0.7336], ["Be", 0.296, 0.6052, 0.7979], ["O", 0.4687, 0.7242, 0.7961], ["Be", 0.1098, 0.1887, 0.6856], ["O", 0.2403, 0.7264, 0.7883], ["Si", 0.6332, 0.2682, 0.8316], ["O", 0.0623, 0.8668, 0.9138], ["O", 0.5028, 0.0172, 0.6647], ["O", 0.4964, 0.3503, 0.7146], ["O", 0.6237, 0.2866, 0.9625], ["Be", 0.8983, 0.3041, 0.7944], ["Be", 0.6046, 0.7051, 0.7829], ["O", 0.5237, 0.9896, 0.9644], ["O", 0.9682, 0.9491, 0.8269], ["Be", 0.1931, 0.859, 0.7916], ["O", 0.6629, 0.6306, 0.7101], ["O", 0.3817, 0.184, 0.6632], ["O", 0.8571, 0.2587, 0.7596], ["O", 0.3417, 0.9827, 0.9003], ["Be", 0.9254, 0.4818, 0.9155], ["O", 0.5208, 0.3577, 0.9115], ["Si", 0.0756, 0.9018, 0.845], ["Be", 0.6468, 0.146, 0.9489], ["O", 0.4658, 0.1482, 0.8206], ["O", 0.202, 0.8939, 0.6658], ["Be", 0.6646, 0.6832, 0.8792], ["Be", 0.5964, 0.6535, 0.9453], ["O", 0.3273, 0.6244, 0.6659], ["Be", 0.4071, 0.8207, 0.7866], ["O", 0.9709, 0.4926, 0.6668], ["O", 0.008, 0.1516, 0.8843], ["Si", 0.479, 0.9655, 0.8983], ["O", 0.0254, 0.7492, 0.783], ["O", 0.7772, 0.5285, 0.7642], ["O", 0.1169, 0.8921, 0.7212], ["Be", 0.5071, 0.3325, 0.9469], ["O", 0.2316, 0.1715, 0.9134], ["O", 0.8554, 0.7029, 0.9606], ["O", 0.6752, 0.6753, 0.9156], ["O", 0.2897, 0.5792, 0.8833], ["O", 0.5893, 0.2307, 0.7597], ["Be", 0.4293, 0.7291, 0.885], ["O", 0.007, 0.7486, 0.8611], ["Be", 0.2374, 0.4898, 0.7367], ["Be", 0.1338, 0.5409, 0.8846], ["Be", 0.9717, 0.3056, 0.7348], ["O", 0.5216, 0.9763, 0.7807], ["O", 0.6582, 0.4105, 0.8126], ["Be", 0.2717, 0.9826, 0.7344], ["O", 0.6905, 0.0946, 0.7166], ["O", 0.3401, 0.2133, 0.964], ["O", 0.1834, 0.051, 0.8652], ["Be", 0.2114, 0.0078, 0.9019], ["Be", 0.3735, 0.3084, 0.8994], ["O", 0.0879, 0.4661, 0.725], ["Be", 0.7851, 0.6337, 0.9281], ["Be", 0.2219, 0.1256, 0.7776], ["O", 0.9798, 0.1814, 0.716], ["O", 0.906, 0.3246, 0.913], ["O", 0.8158, 0.1885, 0.9631], ["O", 0.4647, 0.821, 0.916], ["Be", 0.3751, 0.0414, 0.6792], ["O", 0.81, 0.9104, 0.7075], ["O", 0.5308, 0.5002, 0.9624], ["O", 0.3155, 0.6908, 0.963], ["O", 0.6221, 0.1094, 0.9128], ["Be", 0.5024, 0.3457, 0.6778], ["Be", 0.3329, 0.4881, 0.6788], ["Be", 0.333, 0.3089, 0.7252], ["O", 0.711, 0.951, 0.8209], ["O", 0.1363, 0.7924, 0.9634], ["Be", 0.0336, 0.8531, 0.9482], ["Be", 0.2978, 0.1002, 0.8296], ["Be", 0.0642, 0.6239, 0.79], ["O", 0.8361, 0.7129, 0.6649], ["O", 0.8618, 0.7675, 0.748], ["Be", 0.6159, 0.8652, 0.8515], ["O", 0.0393, 0.0229, 0.6672], ["Si", 0.356, 0.5097, 0.8538], ["Be", 0.1523, 0.658, 0.9477], ["Be", 0.6457, 0.0819, 0.6834], ["O", 0.501, 0.9019, 0.8653], ["O", 0.5122, 0.6708, 0.8614], ["O", 0.3353, 0.2858, 0.7627], ["O", 0.9704, 0.2137, 0.8154], ["Be", 0.7845, 0.8528, 0.7419], ["Be", 0.8039, 0.1279, 0.8304], ["Be", 0.4674, 0.0877, 0.7845], ["O", 0.2432, 0.5141, 0.8282], ["O", 0.8802, 0.5458, 0.7104], ["O", 0.6865, 0.8577, 0.7646], ["O", 0.795, 0.137, 0.8675], ["Be", 0.8548, 0.029, 0.8769], ["O", 0.1163, 0.2863, 0.9606], ["O", 0.6689, 0.3711, 0.6651], ["O", 0.1799, 0.3319, 0.6654], ["O", 0.2104, 0.9251, 0.8235], ["O", 0.4443, 0.4697, 0.8187], ["O", 0.6631, 0.5499, 0.8631], ["O", 0.2647, 0.4812, 0.7719], ["O", 0.6677, 0.2981, 0.868], ["Be", 0.523, 0.5225, 0.7269], ["O", 0.4034, 0.0704, 0.7144], ["Be", 0.9628, 0.3114, 0.9469], ["Be", 0.0712, 0.1213, 0.7335], ["Be", 0.0391, 0.7354, 0.8949], ["Be", 0.7319, 0.2154, 0.8885], ["Be", 0.6766, 0.3878, 0.7777], ["Be", 0.16, 0.1782, 0.8816], ["Be", 0.4754, 0.823, 0.9512], ["Be", 0.6996, 0.1699, 0.7479], ["O", 0.0213, 0.4913, 0.9618], ["Si", 0.3882, 0.4359, 0.7829], ["O", 0.0611, 0.0374, 0.762], ["O", 0.6446, 0.8024, 0.6634], ["O", 0.2138, 0.1672, 0.8115], ["O", 0.6024, 0.7845, 0.9635], ["Be", 0.8222, 0.072, 0.7041], ["O", 0.3119, 0.3537, 0.8713], ["Be", 0.1045, 0.9297, 0.6873]]}, "definitions": "The barrier for holes is the channel's valence edge less the insulator's, and that for electrons is the insulator's conduction edge less the channel's. By our own rule, the glass's valence edge passes over one filled level for every 20 anions, which in oxides usually puts it 0.2 to 0.7 eV under the highest, and with nitrogen can put it further. Its conduction edge passes over up to as many empty levels that are spread over fewer than ten atoms.", "run_times": ["r²SCAN and HSE06 on the channel's crystal (8 atoms): 8 s on 16 vCPUs (Intel Xeon).", "melt, quench and vibrations of the glass with PET-MAD, 6 runs (145 atoms): 2,583 to 5,007 s each on 4 vCPUs (AMD EPYC).", "r²SCAN relaxation of the glass in the DFT code, 6 runs (145 atoms): 66 to 202 s each on 16 vCPUs (AMD EPYC).", "levels of the glass in the DFT code, once with HSE06 and twice with dielectric-dependent PBE0, 6 runs (145 atoms): 202 to 421 s each on 16 vCPUs (AMD EPYC, Intel Xeon).", "melt and quench of the insulator on the channel with PET-MAD, 10 runs (316 atoms): 1,033 to 3,113 s each on 16 vCPUs (AMD EPYC, Intel Xeon).", "r²SCAN relaxation of the stack in the DFT code, 10 runs (412 atoms): 125 to 394 s each on 16 vCPUs (AMD EPYC, Intel Xeon)."]}